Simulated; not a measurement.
{"formula": "Sr2Pd3CuGa4", "space_group": "P-4m2", "property": "relaxed structure and formation energy", "method": {"name": "r²SCAN", "program": "dft", "known_error": "On alloys and other crystals with few anions or none in our tests, it missed measured formation enthalpies by 0.05 eV per atom and volumes by 1.5% on average. Its competing phases and elements may have used any of our builds. Put on one zero, their energies agreed within 0.13 meV per atom in nine of ten, but about one magnetic run in fifty ended in another state."}, "notes": ["A learned potential took the relaxation's first steps, and DFT finished it. No distortion of lower symmetry was looked for, except any that an order of spins or orbitals brings, so the crystal may be unstable against one.", "The hull is built from a list of measured and predicted phases of these elements, in the same method. Most of those were relaxed by a learned potential and then loosely by DFT, which in a few left the potential's cell as it was.", "In our tests the cohesive energies of 22 transition metals missed by 0.4 eV per atom on average, and a compound carries its elements' errors in proportion.", "The states at the Fermi level are averaged over about 0.1 eV.", "A label such as Pd1 counts that element's sites, in the structure's order.", "The formation energy is relative to fcc Sr (ferromagnetic in r²SCAN, unlike the real metal; the moments lower that metal by about 8 meV per Sr atom), fcc Pd (ferromagnetic in r²SCAN, unlike the real metal; the moments lower that metal by about 10 meV per Pd atom), fcc Cu and α-Ga.", "Our list of phases has no other structure of this formula, so none was compared."], "values": {"formation_energy_eV_per_atom": -0.636, "energy_above_hull_meV_per_atom": 32, "cohesive_energy_eV_per_atom": 3.75, "band_gap_eV": 0.0, "states_at_fermi_level_per_eV_per_atom": 0.47, "unenhanced_sommerfeld_coefficient_mJ_per_K2_per_mol_of_atoms": 1.11, "density_g_per_cm3": 7.04, "volume_Å3_per_atom": 19.73, "magnetic_order": "none", "dimensions_of_bonding": 3, "is_polar": false, "nearest_neighbours_Å": {"Cu–Ga": 2.5, "Pd–Ga": 2.5, "Sr–Pd": 3.31}, "neighbours": {"Sr": "6 Pd (2 at 3.31 and 4 at 3.38 Å), 2 Cu at 3.31 Å and 9 Ga (8 at 3.39 and 1 at 3.63 Å)", "Pd1": "4 Ga at 2.50 Å, 4 Cu at 3.13 Å and 4 Sr at 3.31 Å", "Pd2": "5 Ga (1 at 2.56 and 4 at 2.57 Å) and 4 Sr at 3.38 Å", "Cu": "4 Ga at 2.50 Å, 4 Pd at 3.13 Å and 4 Sr at 3.31 Å", "Ga1 and Ga2": "4 Pd at 2.57 Å, 4 Ga at 3.13 Å and 4 Sr at 3.39 Å", "Ga3": "3 Pd (2 at 2.50 and 1 at 2.56 Å), 2 Cu at 2.50 Å and 5 Sr (4 at 3.39 and 1 at 3.63 Å)"}, "lowest_mixture_of_other_formulas": [{"formula": "SrPd3Ga2", "space_group": "P6/mmm", "share_of_atoms": 0.6, "formation_energy_eV_per_atom": -0.812, "structure_is_from": "OQMD"}, {"formula": "SrGa2", "space_group": "P6/mmm", "share_of_atoms": 0.3, "formation_energy_eV_per_atom": -0.602, "structure_is_from": "the Materials Project"}, {"formula": "Cu", "share_of_atoms": 0.1}], "energy_above_that_mixture_meV_per_atom": 32}, "structure": {"cell": {"a": 4.428, "c": 10.064}, "sites": [["Sr", "2g", 0, 0.5, 0.2448], ["Pd", "1a", 0, 0, 0], ["Pd", "2g", 0, 0.5, 0.6294], ["Cu", "1b", 0.5, 0.5, 0], ["Ga", "1c", 0.5, 0.5, 0.5], ["Ga", "1d", 0, 0, 0.5], ["Ga", "2g", 0, 0.5, 0.8838]], "relaxed_in": "r²SCAN", "before_relaxation": {"source": "a calculated one from the Alexandria database", "space_group": "P-4m2", "cell": {"a": 4.478, "c": 10.177}, "sites": [["Sr", "2g", 0, 0.5, 0.2441], ["Pd", "1a", 0, 0, 0], ["Pd", "2g", 0, 0.5, 0.6295], ["Cu", "1b", 0.5, 0.5, 0], ["Ga", "1c", 0.5, 0.5, 0.5], ["Ga", "1d", 0, 0, 0.5], ["Ga", "2g", 0, 0.5, 0.8829]]}}, "notes_on_the_results": {"notes": ["No lower state came from starting with parallel or opposed spins."]}, "run_times": {"relaxation_and_ground_state": ["The learned potential PET-MAD, first guess at the structure, which DFT may not use (10 atoms): 10 s on 4 vCPUs (Intel Xeon).", "r²SCAN single point, 9 runs (10 atoms): from 12 s (75 k-points, spin-polarised) to 35 s (192 k-points, spin-polarised, light settings) on 4 vCPUs (AMD EPYC), summing to 3.3 min.", "r²SCAN single point, 3 runs (20 atoms, spin-polarised, light settings): from 20 s (98 k-points) to 29 s (96 k-points) on 16 vCPUs (AMD EPYC), summing to 69 s.", "r²SCAN relaxation (10 atoms, 196 k-points, 4 steps): 12 s on 16 vCPUs (AMD EPYC).", "r²SCAN single point with band energies (10 atoms, 256 k-points, bands at 115 k-points): 18 s on 16 vCPUs (AMD EPYC).", "Together these used 40 vCPU-minutes."]}}